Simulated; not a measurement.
{"formula": "Ag2BeSiS4", "space_group": "I-4", "property": "point defect", "of": {"defect": "Si on S's site"}, "method": {"name": "HSE06 supercell at one k-point, with the atoms held where r²SCAN left them after a search in PBEsol, and corrected for its size", "program": "VASP 6.6.1, with our DFT code for the band gap and the permittivities, and pydefect 0.10.1 for the correction", "known_error": "This sort of defect wasn't checked systematically, but donors' levels deeper than 0.1 eV were 0.3 eV from measured ones on average, and anion vacancies' 0.5 eV."}, "notes": ["Charges from +4 to −2 were calculated, in a supercell of 48 atoms whose images lie 10.1 Å apart. There, at one mean-value k-point, away from Γ, VASP relaxed 26 defect structures with PBEsol, and then, with r²SCAN, the best at each charge that the defect held. A relaxation stops, often at its first step in the second functional, once it is predicted to gain under 4 meV more in the first or 8 meV in the second, and that gain is counted. One that runs out of steps may have up to 50 meV left. The size correction (after Kumagai and Oba) uses a static permittivity of 8.1 to 8.6 by axis.", "The remaining notes are on the crystal's structure and ground state.", "r²SCAN puts Cu's and Ag's filled d levels too high, so such a compound's gap is typically 0.6 to 1.1 eV too narrow, and can close."], "caution": "Some of these results are doubtful; see the notes after them.", "values": {"host_band_gap_eV": 3.38, "stable_charges": null, "transition_levels": [{"charges": "+4/+3", "above_valence_band_eV": 0.08, "below_conduction_band_eV": 3.31}, {"charges": "+3/+1", "above_valence_band_eV": null, "below_conduction_band_eV": null}, {"charges": "+1/0", "above_valence_band_eV": 0.78, "below_conduction_band_eV": 2.6}, {"charges": "0/-1", "above_valence_band_eV": 1.75, "below_conduction_band_eV": 1.63}, {"charges": "-1/-2", "above_valence_band_eV": 2.97, "below_conduction_band_eV": 0.41}]}, "structure": {"cell": {"a": 5.63, "c": 9.646}, "sites": [["Ag", "2a", 0, 0, 0], ["Ag", "2c", 0, 0.5, 0.25], ["Be", "2b", 0, 0, 0.5], ["Si", "2d", 0, 0.5, 0.75], ["S", "8g", 0.1858, 0.25, 0.6232]], "relaxed_in": "r²SCAN", "starting_structure": "a calculated one from the Alexandria database"}, "ground_state": {"method": "r²SCAN", "program": "our DFT code", "energy_above_hull_meV_per_atom": 0, "magnetic_order": "none"}, "notes_on_the_results": {"notes": ["VASP then ran HSE06 on eight of the defect's structures and on the perfect cell, with the atoms held. Those are the states that were stable in r²SCAN or might become so, and the hybrid hasn't tested any other charge. The valence-band top is the perfect cell's highest level, moved by r²SCAN's step from its k-point to the true top, and the gap of 3.4 eV is HSE06's by our DFT code.", "At a charge of +2 it was run only without spin, between two states that have spin. So a lower state there may have been missed, and the level that skips it isn't settled.", "As the Fermi level rises through the gap, the defect's charge seems to go from +4 to +3, then +1, then 0, then −1, then −2. (+4/+3) lies 0.08 eV above the valence-band top and 3.31 eV below the conduction-band bottom. (+3/+1) isn't settled, and came out 0.13 eV above the valence-band top and 3.25 eV below the conduction-band bottom. It takes more than one electron at once, but there the charge +2 lies 0.07 eV higher, so near that a negative U isn't shown. (+1/0) lies 0.78 eV above the valence-band top and 2.60 eV below the conduction-band bottom. (0/−1) lies 1.75 eV above the valence-band top and 1.63 eV below the conduction-band bottom. (−1/−2) lies 2.97 eV above the valence-band top and 0.41 eV below the conduction-band bottom.", "Counting from the valence-band top, the study from r²SCAN's energies, in the same gap, has (+4/+1) at 0.10 eV; (+1/0) at 0.93 eV; (0/−1) at 1.79 eV; (−1/−2) at 2.97 eV.", "At a charge of −2, it has 1 Be at 2.14 Å, 1 Si at 2.20 Å and 2 Ag at 2.39 Å, where S had 1 Be at 2.12 Å, 1 Si at 2.14 Å and 2 Ag at 2.56 Å. At a charge of −1, with one unpaired electron and 55% of the atoms' spin on one Si and one Ag, it has 1 Be at 2.16 Å, 1 Si at 2.25 Å and 2 Ag at 2.41 Å, where S had 1 Be at 2.12 Å, 1 Si at 2.14 Å and 2 Ag at 2.56 Å. At a charge of 0, it has 1 Be at 2.19 Å, 1 Si at 2.29 Å and 2 Ag at 2.40 Å, where S had 1 Be at 2.12 Å, 1 Si at 2.14 Å and 2 Ag at 2.56 Å. At a charge of +1, with one unpaired electron and 49% of the atoms' spin on one Si and one Ag, it has 1 Be at 2.30 Å, 1 Si at 2.33 Å and 2 Ag at 2.47 Å, where S had 1 Be at 2.12 Å, 1 Si at 2.14 Å and 2 Ag at 2.56 Å. At a charge of +3, with one unpaired electron and 59% of the atoms' spin on one Si and one Ag, it has 2 S at 2.31 to 2.34 Å and 2 Ag at 2.40 to 2.44 Å, where S had 1 Be at 2.12 Å, 1 Si at 2.14 Å and 2 Ag at 2.56 Å (of which 1 Be is now 3.17 Å away and 1 Si is now 4.56 Å away), and lies 1.7 Å off the site, and one Si atom has moved 0.9 Å away from the defect's site.", "That near the valence-band top, and at so high a charge, (+4/+3) and (+3/+1) may not lie in the gap at all, given the error of the correction for the cell's size.", "No charge more positive than +4 was calculated, though it may reach one, so a level may be missing. Only the nearest neighbours are listed, so longer bonds may be left out.", "In r²SCAN another spin lay about as low at a charge of 0. The hybrid wasn't run with that spin, so such a charge may be more stable than it seems here.", "HSE06 often makes so wide a gap too narrow, by a few tenths of an eV or, in the widest, by over 2 eV, so levels may lie further from one edge or both than is given, and one just inside the true gap may be missed."]}, "run_times": {"this_property": ["Our DFT code, r²SCAN single point (8 atoms, 4×4×4 k-mesh): 11 s on 4 vCPUs (AMD EPYC 7R43).", "Our DFT code, HSE06 single point with band energies (8 atoms, 4×4×4 k-mesh, bands at 1 k-point): 13 s on 16 vCPUs (AMD EPYC).", "Our DFT code, r²SCAN single point with band energies (8 atoms, 5×5×5 k-mesh, bands at 4 k-points): 7 s on 4 vCPUs (Intel Xeon 6975P-C).", "Our DFT code, r²SCAN DFPT Γ-point phonons, permittivity and Born charges with their ground state (8 atoms, 5×5×5 k-mesh, further k-points of its own for the field's response): 87 s on 4 vCPUs (Intel Xeon Platinum 8488C).", "pydefect, finite-size charge corrections, 41 runs: 1 to 4 s each on 4 vCPUs, summing to 95 s.", "Its runs, timed or not, include those on the perfect crystal, and the semilocal search for the defect's structures."]}}